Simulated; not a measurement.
{"formula": "ScIn4I7", "space_group": "C2/m", "property": "relaxed structure and formation energy", "method": {"name": "r²SCAN+rVV10", "program": "our DFT code"}, "notes": ["A learned potential took the relaxation's first steps, and DFT finished it. No distortion of lower symmetry was looked for, except any that an order of spins or orbitals brings, so the crystal may be unstable against one.", "The values with spin–orbit coupling rest on a further run, with no atom moved. All the others leave it out. In our tests on six compounds, our DFT code and VASP differed by 0.01 eV per atom on average in the coupling's effect on the formation energy.", "The hull is built from a list of measured and predicted phases of these elements, in the same method. Most of those were relaxed by a learned potential and then loosely by DFT, which in a few left the potential's cell as it was.", "In our tests the cohesive energies of 22 transition metals missed by 0.4 eV per atom on average, and a compound carries its elements' errors in proportion.", "A label such as In1 counts that element's sites, in the structure's order.", "The formation energy is relative to hcp Sc (ferromagnetic in r²SCAN+rVV10, unlike the real metal; the moments lower that metal by about 40 meV per Sc atom), fcc In and solid I₂.", "Our list of phases has no other structure of this formula, so none was compared.", "The gap of a halide in r²SCAN+rVV10 is typically 25 to 35% too narrow, by our tests."], "values": {"formation_energy_eV_per_atom": -0.77, "energy_above_hull_meV_per_atom": 57, "cohesive_energy_eV_per_atom": 2.85, "band_gap_eV": 1.26, "gap_is_direct": false, "least_direct_gap_eV": 1.43, "density_g_per_cm3": 4.98, "volume_Å3_per_atom": 38.7, "magnetic_order": "none", "formation_energy_with_spin_orbit_eV_per_atom": -0.753, "band_gap_with_spin_orbit_eV": 1.23, "least_direct_gap_with_spin_orbit_eV": 1.37, "dimensions_of_bonding": 3, "is_polar": false, "nearest_neighbours_Å": {"Sc–I": 2.81, "In–I": 3.13}, "neighbours": {"Sc": "6 I (2 at 2.81 and 4 at 2.88 Å) [ScI₆ octahedron]", "In1": "8 I (3 at 3.25 to 3.40 and 5 at 3.87 to 3.98 Å) [1 more I at 4.67 Å]", "In2": "6 I (1 at 3.13, 2 at 3.44 and 3 at 3.65 Å) and 1 In at 3.34 Å [2 more I at 4.31 Å]", "I1": "2 Sc at 2.81 Å (180° apart) and 2 In at 3.65 Å", "I2": "1 Sc at 2.88 Å and 4 In (2 at 3.65 and 2 at 3.87 Å)", "I3": "1 Sc at 2.88 Å and 2 In at 3.44 Å", "I4": "4 In (1 at 3.13, 1 at 3.25 and 2 at 3.40 Å)"}, "lowest_mixture_of_other_formulas": [{"formula": "InI", "space_group": "Cmcm", "share_of_atoms": 0.667, "formation_energy_eV_per_atom": -0.522, "structure_is_from": "the Materials Project"}, {"formula": "ScI3", "space_group": "R-3", "share_of_atoms": 0.333, "formation_energy_eV_per_atom": -1.437, "structure_is_by_analogy": true}], "energy_above_that_mixture_meV_per_atom": 57}, "structure": {"cell": {"a": 21.403, "b": 5.63, "c": 8.017, "beta": 105.98}, "sites": [["Sc", "2a", 0, 0, 0], ["In", "4i", 0.3153, 0, 0.7523], ["In", "4i", 0.4262, 0, 0.3591], ["I", "2b", 0, 0.5, 0], ["I", "4i", 0.0781, 0, 0.3554], ["I", "4i", 0.1176, 0, 0.8926], ["I", "4i", 0.2774, 0, 0.3304]], "relaxed_in": "r²SCAN+rVV10", "before_relaxation": {"source": "a calculated one from the Alexandria database", "space_group": "C2/m", "cell": {"a": 22.449, "b": 5.663, "c": 8.3, "beta": 107.14}, "sites": [["Sc", "2a", 0, 0, 0], ["In", "4i", 0.3167, 0, 0.736], ["In", "4i", 0.4235, 0, 0.3593], ["I", "2b", 0, 0.5, 0], ["I", "4i", 0.0781, 0, 0.348], ["I", "4i", 0.1116, 0, 0.8931], ["I", "4i", 0.2777, 0, 0.3233]]}}, "notes_on_the_results": {"notes": ["Through its 6 I, Sc shares faces with 4 In, edges with 4 In, and corners with 2 Sc (Sc–I–Sc 180°) and 4 In. Through its 8 I, In1 shares faces with 2 Sc and 4 In, edges with 2 In, and corners with 8 In. Through its 6 I, In2 shares faces with 2 In, edges with 2 Sc and 2 In, and corners with 2 Sc and 8 In (In–I–In 101 to 180°).", "No moments survive from a start with parallel spins.", "The band gap is indirect, from a point near k = (0, 0.45, 0) to Γ. The least direct gap lies at Γ. Here k is in the reciprocal axes of the conventional cell."], "on_the_method": {"known_error": "On compounds with a large volume per atom in our tests, it missed measured formation enthalpies by 0.06 eV per atom and volumes by 1.7% on average. Its competing phases and elements may have used any of our builds. Put on one zero, their energies agreed within 0.13 meV per atom in nine of ten, but about one magnetic run in fifty ended in another state."}}, "run_times": {"relaxation_and_ground_state": ["The learned potential PET-MAD, first guess at the structure, which DFT may not use (12 atoms): 12 s on 4 vCPUs (AMD EPYC).", "Our DFT code, r²SCAN+rVV10 single point, 2 runs (12 atoms): 18 s (15 k-points) and 35 s (24 k-points, spin-polarised) on 4 vCPUs (Intel Xeon).", "Our DFT code, r²SCAN+rVV10 relaxation, 2 runs (12 atoms): 16 s (100 k-points, 2 steps) and 23 s (24 k-points, 8 steps) on 16 vCPUs (Intel Xeon).", "Our DFT code, r²SCAN+rVV10 single point with band energies (12 atoms, 24 k-points, bands at 75 k-points): 21 s on 16 vCPUs (Intel Xeon).", "Our DFT code, r²SCAN+rVV10 single point with band energies (12 atoms, 24 k-points, bands at 13 k-points): 19 s on 4 vCPUs (Intel Xeon).", "Our DFT code, r²SCAN+rVV10+SOC single point with band energies (12 atoms, 15 k-points, bands at 11 k-points): 19 s on 16 vCPUs (Intel Xeon).", "Together these used 27 vCPU-minutes."]}}